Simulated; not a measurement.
{"formula": "K2UTiS6", "space_group": "Cm", "property": "orbital make-up of the electronic states", "method": {"name": "r²SCAN, with Löwdin's projections of the states", "program": "our DFT code", "known_error": "In our tests on 61 crystals, our DFT code and VASP agreed within 0.05 eV on a centre and 1 point on a share nine times in ten, but another choice of orbitals often changes a share by 10 to 60% of itself, and typically moves a centre by 0.1 eV, or by 0.3 for an early metal's d and 0.7 for a metal's p."}, "notes": ["Our DFT code projects the states on free atoms' orbitals, made orthogonal by Löwdin's method, and our own script averages over energy, so counts and shares are approximate.", "A shell's centre is the mean energy of the middle 80% of its filled states, over all its element's atoms, and its marks are the means around their 10% and 90% points. Its count includes its share of the bonds, so a formally empty shell has one too.", "Energies are from the valence-band top, and states are counted down to −12 eV, or −17 for K 3p, U 6d, Ti 3d and S 3p. A shell may have gaps between its marks, so its centre is a mean and needn't be a level. Weight in a distant band can pull a mark far out, and the centre too.", "In reality the 5f states of U are much changed by spin–orbit coupling and by correlation, which are left out, so their figures are only a rough guide.", "The shares of the highest filled and the lowest empty state are means over any states that are degenerate with them. Those within 0.3 eV can differ, since a flatter band nearby can outweigh that state.", "The rest of the states lies in shells that aren't named, such as most elements' outer s, or in no orbital, as between the atoms. Most metals' empty p shells aren't projected on, so their neighbours' counts and shares take in part of that weight.", "The d shell of U is wide enough to take in part of the neighbours' states, so its weight in the filled states can be too high.", "The remaining notes are on the crystal's structure and ground state.", "The ground state's two gaps alone don't show whether spin–orbit coupling has inverted the bands.", "With spin–orbit coupling a gap in r²SCAN is usually too narrow, unless the bands are inverted, so it needn't be nearer the real one than the gap without."], "caution": "The crystal's structure or ground state is in some doubt; see the notes after the results.", "values": {"filled_shells": {"K 3p": {"electrons_per_atom": 6.0, "centre_eV": -13.29, "lower_mark_eV": -13.4, "upper_mark_eV": -13.0}, "U 6d": {"electrons_per_atom": 3.0, "centre_eV": null, "lower_mark_eV": null, "upper_mark_eV": -2.0}, "U 5f": {"electrons_per_atom": 2.8, "centre_eV": -1.82, "lower_mark_eV": -3.1, "upper_mark_eV": -0.9}, "Ti 3d": {"electrons_per_atom": 2.6, "centre_eV": null, "lower_mark_eV": null, "upper_mark_eV": -1.6}, "S 3p": {"electrons_per_atom": 4.5, "centre_eV": -2.45, "lower_mark_eV": -4.1, "upper_mark_eV": -0.8}}, "shares_within_0.3_eV_of_the_valence_band_top_percent": {"S 3p": 89, "U 5f": 6, "Ti 3d": 4, "U 6d": 1, "the rest": 1}, "shares_within_0.3_eV_of_the_conduction_band_bottom_percent": {"U 5f": 73, "Ti 3d": 17, "S 3p": 7, "U 6d": 2, "the rest": 2}, "shares_of_the_highest_filled_state_percent": {"S 3p": 94, "Ti 3d": 3, "U 5f": 2, "U 6d": 1, "the rest": 1}, "shares_of_the_lowest_empty_state_percent": {"U 5f": 71, "Ti 3d": 23, "S 3p": 4, "the rest": 2}}, "structure": {"cell": {"a": 9.894, "b": 9.898, "c": 7.001, "beta": 134.83}, "sites": [["K", "4b", 0, 0.2494, 0], ["U", "2a", 0.4872, 0, 0.4828], ["Ti", "2a", 0.9734, 0, 0.4713], ["S", "2a", 0.227, 0, 0.4644], ["S", "2a", 0.2639, 0, 0.9862], ["S", "2a", 0.7357, 0, 0.0157], ["S", "2a", 0.7808, 0, 0.549], ["S", "4b", 0.0112, 0.2463, 0.511]], "relaxed_in": "r²SCAN", "starting_structure": "a calculated one from the Alexandria database"}, "ground_state": {"method": "r²SCAN", "program": "our DFT code", "energy_above_hull_meV_per_atom": 93, "magnetic_order": "none"}, "notes_on_the_results": {"notes": ["Part of U 6d lies far down, among the s bands, which pull its lower mark down to −12.5 eV, and can pull its centre too, which comes out at −5.01 eV, so neither is given as a value.", "Part of Ti 3d lies far down, among the s bands, which pull its lower mark down to −7.4 eV, and can pull its centre too, which comes out at −3.15 eV, so neither is given as a value.", "The highest energy at which K 3p holds most of the states is −13.12 eV, with no empty range between that and the next filled states.", "The remaining notes are on the crystal's structure and ground state.", "In r²SCAN, a gap as narrow as this crystal's is often half the real one, or less."]}, "run_times": {"this_property": ["Our DFT code, r²SCAN single point with density of states (10 atoms, 150 k-points, 1,100-point k-mesh for the density of states): 31 s on 16 vCPUs (AMD EPYC)."]}}